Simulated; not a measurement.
{"title": "On β-ZrF₄(100), one Zr atom takes 2 THF", "sort": "ligand addition", "process": "A model of a step in thermal atomic layer etching. Materials and reagents are varied systematically, so this pair needn't be a known or workable etch.", "surface": "β-ZrF₄(100). The reacting atom is one of the top Zr atoms, chosen for its low coordination. It starts with 6 F as neighbours, of which 1 F is terminal.", "notation": "Each energy is that of its equation's right side less the left, so it's negative where energy is released. What isn't in square brackets is a gas. THF is tetrahydrofuran.", "series": [{"series": "On fluorides and fluorinated surfaces, a metal atom takes 2 THF", "what_changes": "the surface", "here": "β-ZrF₄(100)"}, {"series": "On β-ZrF₄(100), one Zr atom takes 2 of a neutral base", "what_changes": "the ligand", "here": "THF"}, {"series": "On β-ZrF₄(100), one Zr atom takes one THF after another", "what_changes": "their number", "here": 2}], "method": {"slab": "The slab was cut from the crystal, at r²SCAN+rVV10's lattice, as a stoichiometric and nonpolar one whose ending the learned potential PET-MAD chose. Both its sides were relaxed in r²SCAN+rVV10 before its lowest atoms were held. For this record DFT relaxed all but the 54 held atoms of the slab's 160 (Zr₃₂F₁₂₈), in a periodic cell of 12.59 by 12.59 Å at 75° (1.54 nm²) that is 32.5 Å high.", "dft": "Plane-wave PAW DFT in our DFT code, with a cutoff of 570 eV (around which the plane waves fade out), the Γ point alone, Gaussian smearing of 0.02 eV and a dipole correction. Each gas is one molecule in a box, at the same cutoff. Structures were converged on r²SCAN+rVV10's own forces, to 0.03 eV/Å unless a doubt says otherwise, by our optimiser, in which a learned potential only chooses the next point. Each energy is then a single point with a search for lower electronic states, magnetic ones included. The values in HSE06-D3(BJ), rev-vdW-DF2, RPBE and ωB97M-V are such single points on r²SCAN+rVV10's structures, and not those methods' own minima or saddles. RPBE has no dispersion term, so can put a state that dispersion binds, as it does a large adsorbed molecule, far too high.", "search": "Each changed surface was searched with the potential PET-MAD-S 1.6, learned from r²SCAN without spin, with D3(BJ) added, in 144 to 480 relaxations from random starts, short hot dynamics, ligands placed anew and hops of anions. Only forms in which every ligand is whole and bonded to the reacting atom, and no other metal atom has moved by over 1.6 Å, were counted. Those counts include a deeper search, from new starts and with more moves of anions, for the surface with 2 THF on its Zr atom and the surface without its Zr atom and 4 F. The vacancy was also searched without the limit on moves, which gained 0.1 eV at most. Molecules' shapes and spins were searched with the learned potential OrbMol-v2. DFT relaxed the lowest one or few of each, and its own lowest is given. A lower form may exist.", "crystal": "The bulk crystal is ZrF₄ in the space group C2/c, relaxed in r²SCAN+rVV10, with a 3×3×4 mesh of k-points."}, "known_errors": ["This sort of step hasn't been checked against measurements on surfaces.", "A search with twice the effort and another seed led DFT to a form of one of the changed surfaces over 0.1 eV lower in 11 of 46 repeated cases (by up to 1.33 eV). Those repeats were made without any deeper search. On halides, slabs with 1.5 to 2.1 times the atoms changed 12 cases' energies by 0.076 eV on average (2.1% of their mean size), and by at most 0.22. VASP, on the same structures and where it found the same total moments, changed 26 cases' energies by 0.035 eV on average (1.3% of their mean size), and by at most 0.18. A finer k-mesh changed 24 cases' energies by 0.007 eV on average (0.2% of their mean size), and by at most 0.08.", "With two or more ligands on the atom, one search alone can miss a far lower form. ", "Molecules and crystals passed our check of the changes between like cases, against measured or tabulated enthalpies, which include the vibrations that these energies lack. r²SCAN+rVV10's mean errors, with their shares of the enthalpies' mean size, were 0.17 eV (5%) for 19 sublimations of halides, 0.10 eV (9%) for 13 gaseous dimers and adducts, 0.31 eV (33%) for 9 gas reactions that each exchange two to four F for Cl (half of it from InF₃ alone) and 0.33 eV (35%) for 4 reactions that form gaseous acetylacetonates. In the first two groups its values mostly lie above the enthalpies. On r²SCAN+rVV10's structures the four shares were 4, 8, 50 and 52% in HSE06-D3(BJ); 11, 10, 39 and 46% in rev-vdW-DF2; 43, 42, 41 and 53% in RPBE; 4, 5, 35 and 24% in ωB97M-V.", "Energies are electronic ones, extrapolated to no smearing, with no zero-point, thermal or entropy terms and no spin–orbit coupling. They hold for this slab and coverage, and the slab's size wasn't varied for this case.", "These are differences between minima. No barrier was calculated, nor any decomposition of the ligands, and each gas is the one written molecule, though some would condense or form larger ones."], "values": [{"quantity": "energy to take up the last ligand", "definition": "[the surface with 1 THF on its Zr atom] + THF → [the surface with 2 THF on its Zr atom]", "eV": {"r²SCAN+rVV10": -1.04, "HSE06-D3(BJ)": -0.81, "rev-vdW-DF2": -0.79, "RPBE": 0.41, "ωB97M-V": -1.07}, "agreement": "The 4 methods with dispersion agree on the sign, and span 0.28 eV, or 27% of r²SCAN+rVV10's value. RPBE, without dispersion, has the opposite sign to r²SCAN+rVV10."}, {"quantity": "energy for the atom to leave with its ligands", "definition": "[the surface with 2 THF on its Zr atom] → [the surface without its Zr atom and 4 F] + ZrF₄(THF)₂", "eV": {"r²SCAN+rVV10": 4.18, "HSE06-D3(BJ)": 3.7, "rev-vdW-DF2": 3.08, "RPBE": -0.25, "ωB97M-V": 4.27}, "agreement": "The 4 methods with dispersion agree on the sign, and span 1.19 eV, or 28% of r²SCAN+rVV10's value. RPBE, without dispersion, has the opposite sign to r²SCAN+rVV10."}, {"quantity": "energy for the atom to leave as its plain halide", "definition": "[the starting surface] → [the surface without its Zr atom and 4 F] + ZrF₄", "eV": {"r²SCAN+rVV10": 3.45, "HSE06-D3(BJ)": 3.1, "rev-vdW-DF2": 2.56, "RPBE": 0.65, "ωB97M-V": 3.49}, "agreement": "The 4 methods with dispersion agree on the sign, and span 0.93 eV, or 27% of r²SCAN+rVV10's value. RPBE, without dispersion, has the same sign as r²SCAN+rVV10."}, {"quantity": "energy of the whole removal from this site", "definition": "[the starting surface] + 2 THF → [the surface without its Zr atom and 4 F] + ZrF₄(THF)₂", "eV": {"r²SCAN+rVV10": 1.48, "HSE06-D3(BJ)": 1.39, "rev-vdW-DF2": 0.91, "RPBE": -0.11, "ωB97M-V": 1.52}, "agreement": "The 4 methods with dispersion agree on the sign, and span 0.61 eV, or 41% of r²SCAN+rVV10's value. RPBE, without dispersion, has the opposite sign to r²SCAN+rVV10."}, {"quantity": "energy of the whole removal from the bulk crystal", "definition": "[one Zr atom's share of the bulk crystal] + 2 THF → ZrF₄(THF)₂", "eV": {"r²SCAN+rVV10": 0.62, "HSE06-D3(BJ)": 0.58, "rev-vdW-DF2": 0.24, "RPBE": -0.38, "ωB97M-V": 0.65}, "agreement": "The 4 methods with dispersion agree on the sign, and span 0.41 eV, or 66% of r²SCAN+rVV10's value. RPBE, without dispersion, has the opposite sign to r²SCAN+rVV10."}], "states": {"about": "All of these are r²SCAN+rVV10's, unless a key names another method. An atom's number is its place in the cell, and a bonded neighbour is any atom within about 1.3 times the sum of the covalent radii. A slab's gap and edges are those of the whole thin slab at its k-points, surface states and underside included, so they aren't the material's own. Where a molecule has no bound empty level, its LUMO is a state of its box. The dipole is the whole cell's, and is positive where its positive end is on top. Numbers differ from state to state. Positions are those of the reacting atom, its ligands and their bonded neighbours, or of the atoms around a vacancy, with the vacuum along +z.", "each": [{"state": "the starting surface", "formula": "Zr₃₂F₁₂₈", "bonded_neighbours_Å": {"Zr25": "F143 1.87, F133 2.02, F110 2.03, F119 2.04, F124 2.05, F116 2.12"}, "bonds_that_tie_it_to_the_surface_Å": {"Zr25": [2.02, 2.03, 2.04, 2.05, 2.12]}, "bader_charges_e": {"Zr25": 2.88}, "gap_eV": {"r²SCAN+rVV10": 5.56, "HSE06-D3(BJ)": 7.06}, "band_edges_from_the_vacuum_eV": {"r²SCAN+rVV10": {"highest_filled": -10.82, "lowest_empty": -5.26}, "HSE06-D3(BJ)": {"highest_filled": -11.98, "lowest_empty": -4.92}}, "dipole_e_Å": 0.01, "positions_Å": "Zr25 15.18 11.83 17.91; F110 17.09 11.22 18.23; F116 15.98 12.85 16.23; F119 13.26 11.81 17.20; F124 15.23 10.32 16.52; F133 14.82 13.74 18.44; F143 14.66 11.03 19.52"}, {"state": "the surface with 1 THF on its Zr atom", "formula": "Zr₃₂C₄H₈OF₁₂₈", "other_starts_relaxed_by_dft_lie_higher_by_eV": [0.05, 0.08], "bonded_neighbours_Å": {"Zr25": "F143 1.89, F119 2.08, F133 2.08, F110 2.08, F124 2.12, F116 2.14, O161 2.22"}, "bonds_that_tie_it_to_the_surface_Å": {"Zr25": [2.08, 2.08, 2.08, 2.12, 2.14]}, "ligands'_bonds_to_metal_atoms_Å": ["THF: O161–Zr25 2.22"], "rise_from_its_starting_place_Å": 0.08, "bader_charges_e": {"Zr25": 2.88, "O161": -1.1, "sum over the ligands": 0.14}, "gap_eV": {"r²SCAN+rVV10": 3.72, "HSE06-D3(BJ)": 4.97}, "dipole_e_Å": 0.79}, {"state": "the surface with 2 THF on its Zr atom", "formula": "Zr₃₂C₈H₁₆O₂F₁₂₈", "other_starts_relaxed_by_dft_lie_higher_by_eV": [0.04, 0.15, 0.18], "bonded_neighbours_Å": {"Zr25": "F143 1.91, F119 2.08, F110 2.12, F133 2.17, F124 2.19, F116 2.19, O174 2.25, O161 2.29"}, "bonds_that_tie_it_to_the_surface_Å": {"Zr25": [2.08, 2.12, 2.17, 2.19, 2.19]}, "ligands'_bonds_to_metal_atoms_Å": ["THF: O161–Zr25 2.29", "THF: O174–Zr25 2.25"], "rise_from_its_starting_place_Å": 0.17, "bader_charges_e": {"Zr25": 2.88, "O161": -1.1, "O174": -1.11, "sum over the ligands": 0.23}, "gap_eV": {"r²SCAN+rVV10": 3.49, "HSE06-D3(BJ)": 4.72}, "band_edges_from_the_vacuum_eV": {"r²SCAN+rVV10": {"highest_filled": -7.12, "lowest_empty": -3.63}, "HSE06-D3(BJ)": {"highest_filled": -7.99, "lowest_empty": -3.27}}, "dipole_e_Å": 1.4, "positions_Å": "Zr25 15.14 11.75 18.08; F110 17.13 11.04 18.12; F116 16.09 12.95 16.51; F119 13.26 11.66 17.21; F124 15.31 10.55 16.26; F133 14.30 13.75 18.15; F143 14.89 9.96 18.69; O161 13.89 11.83 20.00; C162 13.39 13.03 20.67; C163 13.00 12.57 22.05; C164 12.46 11.17 21.78; C165 13.42 10.63 20.73; H166 14.18 13.78 20.64; H167 12.53 13.39 20.10; H168 13.88 12.52 22.71; H169 12.27 13.23 22.51; H170 12.44 10.53 22.66; H171 11.45 11.23 21.36; H172 14.30 10.16 21.16; H173 12.96 9.96 20.02; O174 16.29 12.91 19.63; C175 16.76 12.22 20.84; C176 18.08 12.88 21.18; C177 17.90 14.30 20.64; C178 17.18 14.05 19.34; H179 16.84 11.16 20.62; H180 15.99 12.39 21.60; H181 18.27 12.86 22.25; H182 18.90 12.38 20.66; H183 17.27 14.90 21.30; H184 18.84 14.82 20.47; H185 16.55 14.87 19.00; H186 17.86 13.73 18.55"}, {"state": "THF", "formula": "C₄H₈O", "bader_charges_e": {"O1": -1.09}}, {"state": "the surface without its Zr atom and 4 F", "formula": "Zr₃₁F₁₂₄", "other_starts_relaxed_by_dft_lie_higher_by_eV": [0.0, 0.06, 0.11, 0.2], "bonded_neighbours_Å": {"F121": "Zr27 1.91", "F129": "Zr24 1.89", "F109": "Zr21 1.89", "Zr24": "F139 1.89, F129 1.89, F114 2.02, F115 2.12, F140 2.15, F120 2.17", "Zr21": "F109 1.89, F137 1.89, F138 2.05, F110 2.08, F112 2.13, F124 2.15", "Zr23": "F144 1.86, F111 2.04, F113 2.07, F116 2.07, F132 2.08, F123 2.09", "Zr26": "F89 2.03, F69 2.04, F120 2.05, F91 2.05, F67 2.09, F131 2.10, F128 2.11", "F116": "Zr23 2.07, Zr7 2.21"}, "gap_eV": {"r²SCAN+rVV10": 5.34, "HSE06-D3(BJ)": 6.87}, "dipole_e_Å": -0.05, "positions_Å": "Zr21 18.72 9.60 18.00; Zr23 11.12 11.19 16.97; Zr24 13.94 15.61 17.89; Zr26 16.74 14.57 15.05; F109 17.22 10.01 19.06; F116 12.07 10.85 15.17; F121 15.20 10.43 16.27; F129 13.27 13.93 18.42"}, {"state": "ZrF₄(THF)₂", "formula": "ZrC₈H₁₆O₂F₄", "other_starts_relaxed_by_dft_lie_higher_by_eV": [0.01], "bonded_neighbours_Å": {"Zr1": "F5 1.93, F3 1.93, F4 1.95, F2 1.95, O6 2.33, O19 2.33"}, "bader_charges_e": {"Zr1": 2.8, "F2": -0.74, "F3": -0.72, "F4": -0.74, "F5": -0.72, "O6": -1.12, "O19": -1.12}, "homo_lumo_gap_eV": {"r²SCAN+rVV10": 6.28, "HSE06-D3(BJ)": 7.26}, "positions_Å": "Zr1 7.87 10.56 9.27; F2 8.39 9.53 7.69; F3 6.52 9.44 10.05; F4 8.57 11.48 10.84; F5 6.73 11.92 8.51; O6 9.58 11.86 8.36; C7 9.97 11.79 6.96; C8 10.84 13.00 6.74; C9 10.16 14.04 7.63; C10 9.79 13.22 8.86; H11 10.46 10.83 6.81; H12 9.06 11.82 6.35; H13 11.86 12.81 7.09; H14 10.89 13.30 5.69; H15 9.26 14.41 7.15; H16 10.79 14.88 7.89; H17 8.87 13.54 9.35; H18 10.60 13.17 9.59; O19 9.32 8.97 10.16; C20 9.60 7.70 9.51; C21 10.24 6.85 10.58; C22 9.48 7.29 11.83; C23 9.37 8.79 11.61; H24 8.66 7.28 9.16; H25 10.23 7.91 8.65; H26 10.15 5.78 10.37; H27 11.31 7.09 10.67; H28 9.99 7.05 12.76; H29 8.49 6.84 11.85; H30 10.24 9.34 11.98; H31 8.47 9.23 12.03"}, {"state": "ZrF₄", "formula": "ZrF₄", "bonded_neighbours_Å": {"Zr1": "F5 1.90, F3 1.90, F2 1.90, F4 1.90"}, "bader_charges_e": {"Zr1": 2.75, "F5": -0.69}}]}, "run_times": ["r²SCAN+rVV10 relaxation in our DFT code, with the learned potential PET-MAD choosing the steps, 18 runs (155 to 186 atoms): 52 to 488 s each on 16 vCPUs (AMD EPYC, Intel Xeon).", "r²SCAN+rVV10 single point in our DFT code, with a search for lower electronic states, 18 runs (155 to 186 atoms): 105 to 357 s each on 16 vCPUs (AMD EPYC, Intel Xeon).", "search for low forms with the learned potential PET-MAD and D3(BJ), 5 runs (155 to 186 atoms): 2,360 to 6,440 s each on 16 vCPUs (AMD EPYC, Intel Xeon).", "search for low forms with the learned potential PET-MAD and D3(BJ), 3 runs (155 to 160 atoms): 2,904 to 3,748 s each on 32 vCPUs (AMD EPYC).", "rev-vdW-DF2 single point in our DFT code, with a search for lower electronic states, 5 runs (155 to 186 atoms): 51 to 356 s each on 16 vCPUs (AMD EPYC, Intel Xeon).", "RPBE single point in our DFT code, with a search for lower electronic states, 5 runs (155 to 186 atoms): 42 to 123 s each on 16 vCPUs (AMD EPYC, Intel Xeon).", "HSE06-D3(BJ) single point in our DFT code, with a search for lower electronic states, 2 runs (155 to 160 atoms): 21 to 23 s each on one H200.", "ωB97M-V single point in our DFT code, with a search for lower electronic states (160 atoms): 59 s on one H200.", "HSE06-D3(BJ) single point in our DFT code, with a search for lower electronic states (173 atoms): 2,021 s on 16 vCPUs (Intel Xeon).", "a run of our DFT code that needed more memory (173 atoms): 4,160 s on 16 vCPUs (Intel Xeon).", "ωB97M-V single point in our DFT code, with a search for lower electronic states, 4 runs (155 to 186 atoms): 62 to 78 s each on one H100.", "HSE06-D3(BJ) single point in our DFT code, with a search for lower electronic states, 2 runs (155 to 186 atoms): 22 to 27 s each on one H100.", "search for a molecule's low forms with the learned potential OrbMol-v2, 3 runs (5 to 31 atoms): 13 to 105 s each on 8 vCPUs (AMD EPYC, Intel Xeon).", "r²SCAN+rVV10 relaxation of a molecule in our DFT code, with the learned potential OrbMol-v2 choosing the steps, 4 runs (5 to 31 atoms): 16 to 307 s each on 16 vCPUs (AMD EPYC, Intel Xeon).", "r²SCAN+rVV10 single point of a molecule in our DFT code, with a search for lower electronic states, 2 runs (5 to 13 atoms): 41 to 44 s each on 8 vCPUs (AMD EPYC).", "rev-vdW-DF2 single point of a molecule in our DFT code, with a search for lower electronic states, 2 runs (5 to 13 atoms): 20 to 26 s each on 8 vCPUs (AMD EPYC).", "RPBE single point of a molecule in our DFT code, with a search for lower electronic states, 2 runs (5 to 13 atoms): 12 to 13 s each on 8 vCPUs (AMD EPYC).", "HSE06-D3(BJ) single point of a molecule in our DFT code, with a search for lower electronic states (13 atoms): 38 s on 8 vCPUs (AMD EPYC).", "a run of our DFT code that needed more memory (13 atoms): 41 s on 8 vCPUs (AMD EPYC).", "ωB97M-V single point of a molecule in our DFT code, with a search for lower electronic states, 2 runs (5 to 13 atoms): 14 to 18 s each on one H200.", "r²SCAN+rVV10 single point of a molecule in our DFT code, with a search for lower electronic states, 2 runs (31 atoms): 120 to 137 s each on 16 vCPUs (AMD EPYC, Intel Xeon).", "rev-vdW-DF2 single point of a molecule in our DFT code, with a search for lower electronic states (31 atoms): 70 s on 16 vCPUs (Intel Xeon).", "RPBE single point of a molecule in our DFT code, with a search for lower electronic states (31 atoms): 26 s on 16 vCPUs (AMD EPYC).", "HSE06-D3(BJ) single point of a molecule in our DFT code, with a search for lower electronic states (31 atoms): 294 s on 16 vCPUs (Intel Xeon).", "ωB97M-V single point of a molecule in our DFT code, with a search for lower electronic states (31 atoms): 449 s on 16 vCPUs (Intel Xeon).", "HSE06-D3(BJ) single point of a molecule in our DFT code, with a search for lower electronic states (5 atoms): 12 s on one H200.", "r²SCAN+rVV10 single point of the bulk crystal in our DFT code, with a search for lower electronic states (30 atoms): 18 s on 16 vCPUs (AMD EPYC).", "rev-vdW-DF2 single point of the bulk crystal in our DFT code, with a search for lower electronic states (30 atoms): 11 s on 16 vCPUs (AMD EPYC).", "RPBE single point of the bulk crystal in our DFT code, with a search for lower electronic states (30 atoms): 10 s on 16 vCPUs (AMD EPYC).", "HSE06-D3(BJ) single point of the bulk crystal in our DFT code, with a search for lower electronic states (30 atoms): 23 s on one H200.", "ωB97M-V single point of the bulk crystal in our DFT code, with a search for lower electronic states (30 atoms): 36 s on one H200."]}